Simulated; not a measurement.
{"subject": "Diffusion of one Mg adatom at a B step (with a triangular microfacet) of Pd(111)", "series": ["Adatoms at a B step (with a triangular microfacet) of Pd(111), in which the adatom changes", "Mg adatoms at a B step (with a triangular microfacet) of metals' close-packed faces, in which the substrate's metal changes"], "substrate": "The cell has Pd₉₆ and one adatom, in 10.96 × 12.85 Å at 90°, and is 24.9 Å high. It was cut from the fcc crystal (a = 3.875 Å in PBEsol), with close-packed rows along x, and its lowest 48 atoms are held. The slab is the vicinal (3 3 2) face, whose straight steps have no kinks and lie only five or six rows apart. The clean slab was relaxed in each semilocal method, also from one random shake, which found nothing lower by over 0.02 eV. No other reconstruction was tried, whatever the real face does.", "method": {"PBEsol": "Plane-wave PAW in the DFT code, with a cutoff of 420 eV (the middle of a smooth one), 3 × 3 k-points centred on Γ, Gaussian smearing of 0.15 eV extrapolated to zero, and a dipole correction. Sites and saddles were run without spin, unless a test of each found a lower magnetic state. Each site and saddle is converged to 0.03 eV/Å on DFT's own forces, and each saddle's DFT curvature along its path is negative or nearly zero, unless a doubt says otherwise. Forces had an SCF tolerance of 1e-6 eV an atom, which is looser than the default. Each energy had the default, and the program's search for lower electronic states. In a magnetic slab that search keeps the order of the slab's moments.", "r²SCAN+rVV10": "Converged in the same way at its own lattice constant (+0.4%), with a cutoff of 450 eV. Its points began at PBEsol's, and it had no search of its own for other sites or paths.", "RPBE": "Converged in the same way at its own lattice constant (+2.7%), with a cutoff of 420 eV. Its points began at PBEsol's, and it had no search of its own for other sites or paths.", "search": "The learned potential PET-MAD-S v1.6.0 and then PET-OMAD-S v1.0.0, corrected to this case's 33 PBEsol points, proposed the structures. From 19 unlike places it found 7 sites and traced 6 paths between sites, and 3 exchanges with one surface atom, of which DFT followed the lowest if it came within about 0.6 eV of the hops. Every energy here is DFT's, but which sites a saddle joins, and the stability of each point in other directions, rest on that corrected potential.", "left_out": "The energies have no zero-point or thermal part, and no spin–orbit coupling. The cell is neutral, and the surface has no defects but those named."}, "known_errors": ["Against 5 measured barriers along steps, r²SCAN+rVV10's median error is 35% (0.27 eV), and against 10 measured Ehrlich–Schwoebel barriers it is 0.15 eV (120% of their mean size), with 0.68 eV the worst. PBEsol's are 39% and 136%, and RPBE's 30% and 98%. Always guessing the median measured value would err by 18% and 0.05 eV (44%), so both miss our marks. It was noticed afterwards that one measured descent probably counts from a trap at the step's brink. Counted so, r²SCAN+rVV10's median error falls to 0.10 eV (85%), which still misses. Real steps have kinks, at which descent can be easier. On flat faces, mostly of metals, r²SCAN+rVV10's barriers have a median error of 26% against 87 measurements, which misses our mark of 20%.", "Against 26 measured adsorption energies of metal atoms, nearly all on metals, r²SCAN+rVV10's median error is 26% (0.53 eV; always guessing the measured median gives 15%), and it binds too strongly in 21. That misses our mark of 10%.", "A harder search from other starts, begun on another potential, was made for 7 random cases of this sort (1 slower one had not ended, and may do worse). It changed none of 27 barriers by over 0.03 eV, and 1 more had a value in only one of the searches. Rearranged structures are only met by chance, and it met one over 0.1 eV below the usual search's lowest in none of those cases.", "In 4 random cases at steps, one more layer with a finer k-mesh and more vacuum changed barriers by a mean of 0.02 eV (4% of their mean size) and at most 0.05 eV, and adsorption energies by a mean of 0.01 eV (1% or less of their mean size) and at most 0.01 eV. It changed one case's Ehrlich–Schwoebel barriers by more, from +0.09 to -0.06 eV by a hop, and from -0.07 to -0.16 by exchange. Wider terraces weren't tried. "], "meanings": "An adsorption energy is from the clean slab and the free atom, and is negative where the atom binds. The terrace's hop runs along the step, between the first and second rows behind the edge's own. A barrier for descending counts from the lowest site at the brink, or from the terrace's if the brink has none. An Ehrlich–Schwoebel barrier is the descent's saddle less that of the terrace's hop. In an exchange the adatom takes the place of an atom of the edge, and pushes it out to the step's foot. Exchange on the terrace and along the foot isn't covered, though on some (100) faces it is the terrace's easier move.", "doubts": ["Some of these results are doubtful; see the notes after them."], "energies_eV": {"barrier for hopping on the terrace": {"PBEsol": 0.087, "r²SCAN+rVV10": 0.099, "RPBE": 0.081}, "barrier for hopping along the step's foot": {"PBEsol": 0.248, "r²SCAN+rVV10": 0.255, "RPBE": 0.233}, "barrier for descending by a hop": {"PBEsol": 0.648, "r²SCAN+rVV10": 0.613, "RPBE": 0.556}, "Ehrlich–Schwoebel barrier, by a hop": {"PBEsol": 0.639, "r²SCAN+rVV10": 0.607, "RPBE": 0.533}, "barrier for descending by exchange": {"PBEsol": 0.381, "r²SCAN+rVV10": 0.313, "RPBE": 0.244}, "Ehrlich–Schwoebel barrier, by exchange": {"PBEsol": 0.373, "r²SCAN+rVV10": 0.307, "RPBE": 0.221}, "energy at the step's foot, from the terrace": {"PBEsol": -0.709, "r²SCAN+rVV10": -0.735, "RPBE": -0.666}, "adsorption energy at the step's foot": {"PBEsol": -3.646, "r²SCAN+rVV10": -3.694, "RPBE": -2.891}}, "agreement_between_methods": ["The barrier for hopping along the step's foot spans 0.022 eV among these 3 methods, or 9% of their mean size.", "The adsorption energy at the step's foot spans 0.803 eV among these 3 methods, or 24% of their mean size.", "Of descent by a hop and descent by exchange, descent by exchange is lower in PBEsol, r²SCAN+rVV10 and RPBE.", "They agree on the sign of each energy that more than one of them gives."], "rates_per_second": {"about": "At 25, 100, 250 and 400 °C, for crossing one copy of that saddle from the site that its barrier counts from, by transition-state theory with no tunnelling or recrossing. Every method takes PBEsol's prefactors, which treat the adatom alone, on a held slab, as a quantum harmonic oscillator. The prefactors haven't been checked against measurements, and an error of 0.1 eV in a barrier changes a rate 49-fold at 25 °C and 5.6-fold at 400 °C.", "hopping on the terrace": {"prefactor": "3.0e12, 3.0e12, 3.0e12, 3.0e12 (from vibrations of 3.9, 4.2 and 8.6 THz at the site, and 5.3 and 8.7 THz across the saddle)", "note": "The barrier is under 3 kT from 100 °C in PBEsol and RPBE, and from 250 °C in r²SCAN+rVV10. The motion is then no longer by separate hops, and the rate is only a scale.", "PBEsol": "1.0e11, 2.0e11, 4.3e11, 6.6e11", "r²SCAN+rVV10": "6.3e10, 1.4e11, 3.3e11, 5.4e11", "RPBE": "1.3e11, 2.4e11, 4.9e11, 7.3e11", "fastest_over_slowest": "2, 1.8, 1.5, 1.4"}, "hopping along the step's foot": {"prefactor": "2.7e12, 2.7e12, 2.7e12, 2.7e12 (from vibrations of 3.5, 6.0 and 7.8 THz at the site, and 7.1 and 8.5 THz across the saddle)", "PBEsol": "1.7e8, 1.2e9, 1.1e10, 3.8e10", "r²SCAN+rVV10": "1.3e8, 9.7e8, 9.4e9, 3.3e10", "RPBE": "3.1e8, 1.9e9, 1.5e10, 4.9e10", "fastest_over_slowest": "2.4, 2, 1.6, 1.5"}, "descending by a hop": {"prefactor": "3.4e12, 3.4e12, 3.3e12, 3.3e12 (from vibrations of 3.4, 4.5 and 8.5 THz at the site, and 5.0 and 7.8 THz across the saddle)", "PBEsol": "3.8e1, 5.9e3, 1.9e6, 4.7e7", "r²SCAN+rVV10": "1.5e2, 1.8e4, 4.1e6, 8.6e7", "RPBE": "1.4e3, 1.0e5, 1.5e7, 2.3e8", "fastest_over_slowest": "36, 17, 7.7, 4.9"}, "descending by exchange": {"prefactor": "3.0e12, 3.0e12, 3.0e12, 3.0e12 (assumed to be that for hopping on the terrace, so these rates may be tenfold off or more)", "PBEsol": "1.1e6, 2.1e7, 6.3e8, 4.2e9", "r²SCAN+rVV10": "1.5e7, 1.8e8, 2.9e9, 1.3e10", "RPBE": "2.2e8, 1.5e9, 1.3e10, 4.4e10", "fastest_over_slowest": "2.1e2, 71, 21, 11"}}, "sites_and_saddles_in_PBEsol": {"terrace site": {"nearest_neighbours_A": "2 Pd at 2.52, 1 Pd at 2.53", "distance_beyond_the_edge's_row_A": -3.89, "height_over_the_edge's_row_A": 2.03, "most_displaced_atom_of_the_slab": "Pd, by 0.05 Å", "adatom's_Bader_charge_e": 1.27, "adatom's_Hirshfeld_moment_muB": 0.0, "change_in_the_work_function_eV": -0.72, "atoms_around_the_adatom_A": "Mg 0.00 0.00 0.00; Pd -1.41 -0.42 -2.04; Pd 1.42 -0.42 -2.04; Pd 0.00 1.93 -1.63; Pd 0.00 -2.71 -2.41; Pd -2.74 1.89 -1.63; Pd 2.74 1.89 -1.63; Pd 0.00 0.78 -4.10"}, "saddle on the terrace": {"energy_over_the_terrace_site_eV": 0.087, "nearest_neighbours_A": "2 Pd at 2.45", "distance_beyond_the_edge's_row_A": -3.44, "height_over_the_edge's_row_A": 2.03, "most_displaced_atom_of_the_slab": "Pd, by 0.10 Å", "adatom's_Bader_charge_e": 1.26, "adatom's_Hirshfeld_moment_muB": 0.0, "change_in_the_work_function_eV": -0.72, "adatom's_rough_share_of_the_motion_along_the_path": 0.97, "atoms_around_the_adatom_A": "Mg 0.00 0.00 0.00; Pd 0.76 1.52 -1.77; Pd -0.69 -0.90 -2.18; Pd -1.99 1.42 -1.64; Pd 2.06 -0.85 -2.03; Pd -0.66 3.76 -1.40; Pd -3.40 -0.86 -2.10; Pd 0.71 -3.16 -2.51; Pd 3.47 1.45 -1.72"}, "site at the brink": {"energy_over_the_terrace_site_eV": 0.079, "nearest_neighbours_A": "2 Pd at 2.50, 1 Pd at 2.59", "distance_beyond_the_edge's_row_A": -1.63, "height_over_the_edge's_row_A": 2.0, "most_displaced_atom_of_the_slab": "Pd, by 0.07 Å", "adatom's_Bader_charge_e": 1.24, "adatom's_Hirshfeld_moment_muB": 0.0, "change_in_the_work_function_eV": -0.73, "atoms_around_the_adatom_A": "Mg 0.00 0.00 0.00; Pd -1.42 -0.35 -2.03; Pd 1.42 -0.35 -2.03; Pd 0.00 2.00 -1.65; Pd 0.00 -2.63 -2.37; Pd -2.75 1.96 -1.67; Pd 2.75 1.96 -1.67; Pd 0.00 0.92 -4.08"}, "saddle of the descent by a hop": {"energy_over_the_terrace_site_eV": 0.727, "nearest_neighbours_A": "2 Pd at 2.47", "distance_beyond_the_edge's_row_A": 0.99, "height_over_the_edge's_row_A": 1.8, "most_displaced_atom_of_the_slab": "Pd, by 0.07 Å", "adatom's_Bader_charge_e": 1.06, "adatom's_Hirshfeld_moment_muB": 0.0, "change_in_the_work_function_eV": -0.7, "adatom's_rough_share_of_the_motion_along_the_path": 0.98, "atoms_around_the_adatom_A": "Mg 0.00 0.00 0.00; Pd 1.43 -0.63 -1.92; Pd -1.43 -0.63 -1.92; Pd 0.00 -2.91 -2.24; Pd 0.00 0.70 -3.78; Pd 4.12 -0.64 -1.93; Pd -4.12 -0.64 -1.93; Pd 2.74 -2.95 -2.26; Pd -2.74 -2.95 -2.26"}, "saddle of the descent by exchange": {"energy_over_the_terrace_site_eV": 0.46, "nearest_neighbours_A": "1 Pd at 2.46, 1 Pd at 2.52, 1 Pd at 2.53", "distance_beyond_the_edge's_row_A": -0.89, "height_over_the_edge's_row_A": 1.56, "most_displaced_atom_of_the_slab": "Pd, by 0.96 Å, with its neighbours 1 Mg at 2.46, 2 Pd at 2.57, 1 Pd at 2.79, 1 Pd at 2.80 Å", "adatom's_Bader_charge_e": 1.33, "adatom's_Hirshfeld_moment_muB": 0.0, "change_in_the_work_function_eV": -0.52, "adatom's_rough_share_of_the_motion_along_the_path": 0.3, "atoms_around_the_adatom_A": "Mg 0.00 0.00 0.00; Pd -0.03 2.10 -1.27; Pd 1.40 -1.18 -1.73; Pd -1.43 -1.17 -1.73; Pd 2.61 1.17 -1.34; Pd -2.66 1.17 -1.35; Pd -0.02 0.19 -3.61; Pd -0.02 -3.45 -2.10"}, "site at the step's foot": {"energy_over_the_terrace_site_eV": -0.709, "nearest_neighbours_A": "1 Pd at 2.56, 1 Pd at 2.64, 1 Pd at 2.65, 1 Pd at 2.72, 1 Pd at 2.73", "distance_beyond_the_edge's_row_A": 2.39, "height_over_the_edge's_row_A": -0.04, "most_displaced_atom_of_the_slab": "Pd, by 0.09 Å", "adatom's_Bader_charge_e": 1.4, "adatom's_Hirshfeld_moment_muB": 0.0, "change_in_the_work_function_eV": -0.31, "atoms_around_the_adatom_A": "Mg 0.00 0.00 0.00; Pd 0.01 -1.04 -2.33; Pd -1.37 1.31 -1.84; Pd 1.39 1.31 -1.83; Pd -1.36 -2.33 -0.33; Pd 1.38 -2.33 -0.33; Pd -2.73 -0.99 -2.23; Pd 2.75 -0.99 -2.23; Pd 0.01 3.60 -1.46"}, "saddle along the step's foot": {"energy_over_the_terrace_site_eV": -0.461, "nearest_neighbours_A": "1 Pd at 2.43, 1 Pd at 2.48, 2 Pd at 2.77", "distance_beyond_the_edge's_row_A": 2.35, "height_over_the_edge's_row_A": -0.04, "most_displaced_atom_of_the_slab": "Pd, by 0.17 Å", "adatom's_Bader_charge_e": 1.39, "adatom's_Hirshfeld_moment_muB": 0.0, "change_in_the_work_function_eV": -0.34, "adatom's_rough_share_of_the_motion_along_the_path": 0.94, "atoms_around_the_adatom_A": "Mg 0.00 0.00 0.00; Pd 0.00 1.44 -1.96; Pd 0.00 -2.46 -0.28; Pd 1.36 -0.97 -2.20; Pd -1.36 -0.97 -2.20; Pd 2.73 1.34 -1.83; Pd -2.74 1.34 -1.83; Pd 2.73 -2.33 -0.32; Pd -2.73 -2.33 -0.32; Pd 1.38 3.66 -1.47; Pd -1.39 3.66 -1.47"}}, "clean_surface": {"work_function_eV": {"PBEsol": 5.19, "r²SCAN+rVV10": 5.08, "RPBE": 4.87}, "largest_Hirshfeld_moment_of_an_atom_muB": {"PBEsol": 0.0, "r²SCAN+rVV10": 0.47, "RPBE": 0.37}}, "free_atom": {"moment_muB": {"PBEsol": 0.0, "r²SCAN+rVV10": 0.0, "RPBE": 0.0}}, "notes_on_the_results": {"doubts": ["For the terrace site, saddle on the terrace, site at the brink, saddle of the descent by a hop, saddle of the descent by exchange, site at the step's foot, saddle along the step's foot and clean slab, the program warned in PBEsol that it couldn't rule out a lower magnetic state.", "The clean slab is magnetic in r²SCAN+rVV10 (up to 0.47 μB on an atom) and RPBE (up to 0.37 μB on an atom), but not in PBEsol. That magnetism may be an error of the functional, which its values then carry."]}, "run_times": ["r²SCAN+rVV10 relaxation of a bulk metal in the DFT code (1 atoms): 9 s on 8 vCPUs (AMD EPYC).", "r²SCAN+rVV10 relaxation of a clean slab (96 atoms): 2,330 s on 16 vCPUs (Intel Xeon).", "PBEsol relaxation of a bulk metal in the DFT code (1 atoms): 7 s on 8 vCPUs (AMD EPYC).", "PBEsol relaxation of a clean slab, 2 runs (96 atoms): 336 to 835 s each on 16 vCPUs (AMD EPYC, AMD EPYC 9755).", "search for sites and paths on the learned potential PET-MAD-S v1.6.0 (97 atoms): 519 s on 8 vCPUs (AMD EPYC).", "PBEsol single points that steer the search in the DFT code, 4 runs (97 atoms): 12 to 18 s each on one H100.", "search for sites and paths on the learned potential PET-OMAD-S v1.0.0, corrected to the DFT points so far, 2 runs (97 atoms): 230 to 247 s each on 8 vCPUs (AMD EPYC, Intel Xeon).", "PBEsol points that settle a minimum, and its search for lower states, in the DFT code, 3 runs (97 atoms): 50 to 51 s each on one H100.", "PBEsol points that settle a saddle, and its search for lower states, in the DFT code, 4 runs (97 atoms): 56 to 102 s each on one H100.", "PBEsol single point of a clean slab, with the search for lower states, in the DFT code (96 atoms): 1,041 s on 16 vCPUs (AMD EPYC).", "PBEsol states of a free atom in the DFT code (1 atoms): 6 s on 8 vCPUs (AMD EPYC).", "PBEsol single points for the adatom's vibrations in the DFT code, 6 runs (97 atoms): 23 to 32 s each on one H100.", "r²SCAN+rVV10 single point of a clean slab, with the search for lower states, in the DFT code (96 atoms): 1,230 s on 16 vCPUs (AMD EPYC 9755).", "r²SCAN+rVV10 states of a free atom in the DFT code (1 atoms): 36 s on 8 vCPUs (AMD EPYC).", "r²SCAN+rVV10 points that settle a minimum, and its search for lower states, in the DFT code, 3 runs (97 atoms): 36 to 37 s each on one H100.", "r²SCAN+rVV10 points that settle a saddle, and its search for lower states, in the DFT code, 4 runs (97 atoms): 45 to 83 s each on one H100.", "RPBE relaxation of a bulk metal in the DFT code (1 atoms): 12 s on 8 vCPUs (AMD EPYC).", "RPBE relaxation of a clean slab, 2 runs (96 atoms): 258 to 980 s each on 16 vCPUs (AMD EPYC 9755).", "RPBE single point of a clean slab, with the search for lower states, in the DFT code (96 atoms): 571 s on 16 vCPUs (AMD EPYC).", "RPBE states of a free atom in the DFT code (1 atoms): 7 s on 8 vCPUs (AMD EPYC).", "RPBE points that settle a minimum, and its search for lower states, in the DFT code, 3 runs (97 atoms): 30 to 44 s each on one H100.", "RPBE points that settle a saddle, and its search for lower states, in the DFT code, 4 runs (97 atoms): 43 to 131 s each on one H100."]}